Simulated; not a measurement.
{"formula": "Ni2Al2Si", "space_group": "Pmmn", "property": "Bader charges", "method": {"name": "r²SCAN, with Bader's analysis of the density", "program": "our DFT code", "known_error": "In our tests on over 100 crystals, our DFT code's and VASP's mean charges of an element differed by 0.01 e in the median, and by about 0.3 e at most, in perchlorates, where our DFT code's match a calculation with all the electrons."}, "notes": ["Sites are numbered by element in the order of the structure's list, and are given only where an element's atoms differ by 0.05 e or more.", "A Bader charge is not an oxidation state: in a salt it's usually smaller, and in an alloy it also counts how the atoms share the space.", "Our own script averages the atoms' charges, and gives any maximum of the density on a bond between two like atoms of a non-metal or metalloid to those atoms.", "Electrons between the atoms, as in an electride, count as an atom's unless the density has a maximum there."], "values": {"mean_charges_e": {"Ni": -1.86, "Al": 1.91, "Si": -0.11}, "charges_of_unlike_sites_e": {"Ni1": -1.02, "Ni2": -2.69, "Al1": 2.01, "Al2": 1.81}, "mean_basin_volumes_Å3": {"Ni": 18.5, "Al": 6.5, "Si": 14.9}}, "structure": {"origin_choice": 2, "cell": {"a": 3.907, "b": 3.992, "c": 8.348}, "sites": [["Ni", "2a", 0.25, 0.25, 0.0064], ["Ni", "2a", 0.25, 0.25, 0.3237], ["Al", "2b", 0.25, 0.75, 0.1765], ["Al", "2b", 0.25, 0.75, 0.5037], ["Si", "2b", 0.25, 0.75, 0.8289]], "relaxed_in": "r²SCAN", "starting_structure": "a calculated one from the Alexandria database"}, "ground_state": {"method": "r²SCAN", "program": "our DFT code", "energy_above_hull_meV_per_atom": 57, "magnetic_order": "none"}, "notes_on_the_results": {"notes": ["The remaining notes are on the crystal's structure and ground state.", "The crystal lies 57 meV per atom above another structure of this formula, one from our own calculations in space group P3m1."]}, "run_times": {"this_property": ["Our DFT code, r²SCAN single point with Bader charges (10 atoms, 648 k-points): 60 s on 4 vCPUs (Intel Xeon)."]}}